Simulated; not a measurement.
{"formula": "Y3ScPt12", "space_group": "P4/mmm", "property": "orbital make-up of the electronic states", "method": {"name": "r²SCAN, with Löwdin's projections of the states", "program": "our DFT code", "known_error": "In our tests on 61 crystals, our DFT code and VASP agreed within 0.05 eV on a centre and 1 point on a share nine times in ten, but another choice of orbitals often changes a share by 10 to 60% of itself, and typically moves a centre by 0.1 eV, or by 0.3 for an early metal's d and 0.7 for a metal's p."}, "notes": ["Our DFT code projects the states on free atoms' orbitals, made orthogonal by Löwdin's method, and our own script averages over energy, so counts and shares are approximate.", "A shell's centre is the mean energy of the middle 80% of its filled states, over all its element's atoms, and its marks are the means around their 10% and 90% points. Its count includes its share of the bonds, so a formally empty shell has one too.", "Energies are from the Fermi level, and states are counted down to −12 eV, or −17 for Y 4d and Sc 3d. A shell may have gaps between its marks, so its centre is a mean and needn't be a level. Weight in a distant band can pull a mark far out, and the centre too.", "Densities of states are of both spins, and are converged to about 5%, except beside narrow peaks and in dips. Those at the Fermi level are averaged over about 0.1 eV, so beside a steep edge they take in its tail.", "The rest of the states lies in shells that aren't named, such as most elements' outer s, or in no orbital, as between the atoms. Most metals' empty p shells aren't projected on, so their neighbours' counts and shares take in part of that weight.", "The d shells of Y and Sc are wide enough to take in part of the neighbours' states, so their weight in the filled states and at the Fermi level can be too high.", "These states are calculated without spin–orbit coupling, which would split Pt 5d."], "values": {"filled_shells": {"Y 4d": {"electrons_per_atom": 2.2, "centre_eV": -3.37, "lower_mark_eV": -5.6, "upper_mark_eV": -0.6}, "Sc 3d": {"electrons_per_atom": 1.8, "centre_eV": -3.09, "lower_mark_eV": -5.6, "upper_mark_eV": -0.6}, "Pt 5d": {"electrons_per_atom": 9.0, "centre_eV": -3.1, "lower_mark_eV": -5.1, "upper_mark_eV": -1.1}}, "states_at_the_fermi_level_per_eV_per_atom": 0.72, "mean_states_per_eV_per_atom_in_ranges_from_the_fermi_level": {"−1.5 to 0 eV": 0.83, "−0.3 to 0 eV": 0.88, "0 to 0.3 eV": 0.52, "0 to 1.5 eV": 0.16}, "shares_at_the_fermi_level_percent": {"Pt 5d": 78, "Y 4d": 7, "Sc 3d": 2, "the rest": 13}, "states_at_the_fermi_level_per_eV_per_atom_of_its_element": {"Y 4d": 0.26, "Sc 3d": 0.25, "Pt 5d": 0.75}}, "structure": {"cell": {"a": 4.067, "c": 16.278}, "sites": [["Y", "1a", 0, 0, 0], ["Y", "2g", 0, 0, 0.2534], ["Sc", "1b", 0, 0, 0.5], ["Pt", "1c", 0.5, 0.5, 0], ["Pt", "1d", 0.5, 0.5, 0.5], ["Pt", "2h", 0.5, 0.5, 0.2542], ["Pt", "4i", 0, 0.5, 0.1271], ["Pt", "4i", 0, 0.5, 0.3817]], "relaxed_in": "r²SCAN", "starting_structure": "a calculated one from the Alexandria database"}, "ground_state": {"method": "r²SCAN", "program": "our DFT code", "energy_above_hull_meV_per_atom": 4, "magnetic_order": "none"}, "notes_on_the_results": {"notes": ["Within 1.5 eV of the Fermi level the density of states, per eV and atom and averaged over about 0.1 eV, is highest (1.07) at the lower end of that range. Within 1.5 eV of the Fermi level it is lowest (0.027) at +1.15 eV."]}, "run_times": {"this_property": ["Our DFT code, r²SCAN single point with density of states (16 atoms, 243 k-points, 1,024-point k-mesh for the density of states): 56 s on 16 vCPUs (Intel Xeon)."]}}